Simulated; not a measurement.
{"formula": "Ba2MnWO6", "space_group": "Fm-3m", "property": "pair of antisites", "of": {"defect": "Mn and W on each other's sites", "charge": 0}, "method": {"name": "r²SCAN+U (U = 1.7 eV on Mn and 3 eV on W) supercell, relaxed in a fixed cell", "program": "dft", "known_error": "It wasn't checked against measurement; in seven tests a larger cell changed it by up to 0.34 eV, and may change it by more where the two atoms aren't neighbours or leave their sites."}, "notes": ["Two nearby atoms of unlike elements, from among Ba, Mn and W, were exchanged in an antiferromagnetic supercell of 60 atoms that repeats every 10.1 Å, and all atoms were relaxed in the fixed cell.", "Only the neutral defect was calculated, though in a crystal with a gap a charged one may cost less.", "The values leave out spin–orbit coupling.", "The remaining notes are on the crystal's structure and ground state.", "In our tests on oxides of divalent Mn or Ni, the gap in r²SCAN with a U was mostly too narrow, by up to 1.8 eV.", "r²SCAN+U can choose the wrong magnetic order, or give one to a crystal that really has none."], "caution": "Some of these results are doubtful; see the notes after them.", "structure": {"cell": {"a": 8.222}, "sites": [["Ba", "8c", 0.25, 0.25, 0.25], ["Mn", "4a", 0, 0, 0], ["W", "4b", 0.5, 0.5, 0.5], ["O", "24e", 0.2656, 0, 0]], "relaxed_in": "r²SCAN+U (U = 1.7 eV on Mn and 3 eV on W)", "starting_structure": "a calculated one from the Materials Project"}, "values": {"energy_to_exchange_two_nearby_atoms_eV": 3.29}, "ground_state": {"method": "r²SCAN+U", "program": "dft", "energy_above_hull_meV_per_atom": 0, "magnetic_order": "antiferromagnetic"}, "notes_on_the_results": {"notes": ["The cheapest pair is Mn–W (4.11 Å), whose exchange takes 3.29 eV.", "The mean distance to the atoms that were nearest to each site goes from 2.18 to 2.04 Å with W on Mn's site and from 1.93 to 2.01 Å with Mn on W's site.", "The exchanged atoms' moments: Mn +2.9 μB, against −4.2 on its own site. Each is counted in a sphere whose size follows the atom's shortest bond, so part of a change can come from that. It has a net moment of 8.00 μB. The crystal's gap in r²SCAN+U is 2.43 eV, and the swap leaves 2.0 electrons in it, about 1.1 eV above the valence band, and 1.0 empty states in it, about 1.6 eV above the valence band.", "With a U, electrons can settle in several states. Those beside the swap weren't fully searched, and no start moved an electron between atoms, so a lower state may have been missed.", "A learned potential (PET-OMat) gave DFT its first guess, and found no other low minimum by pushing the atoms around this pair, leaving aside any in which it goes back. Further pairs were relaxed only with that potential, which puts Ba–Mn (3.56 Å) and Ba–W (3.56 Å) higher, though it can misrank them."]}, "run_times": {"this_property": ["The learned potential PET-OMat, relaxations of a supercell with an antisite pair (60 atoms, 3 defect positions): 69 s on 16 vCPUs (AMD EPYC).", "r²SCAN+U relaxation in a fixed cell, 3 runs (60 atoms, 8 k-points, spin-polarised): from 2.5 min (4 steps) to 11 min (11 steps) on 16 vCPUs (AMD EPYC), summing to 22 min.", "r²SCAN+U single point, 4 runs (60 atoms, spin-polarised): from 95 s (8 k-points) to 5.8 min (3×3×3 k-mesh) on 16 vCPUs, summing to 11 min.", "r²SCAN+U single point, 2 runs (20 atoms, spin-polarised): 45 s (24 k-points) and 96 s (81 k-points) on 4 vCPUs (Intel Xeon).", "Together these used 9.1 vCPU-hours.", "Its runs, timed or not, include those on the perfect crystal."]}}